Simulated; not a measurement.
{"formula": "Bi(SO4)F", "space_group": "C2/m", "property": "phonon spectrum", "method": {"name": "harmonic phonons by finite displacements in r²SCAN", "program": "The DFT code for the forces and phonopy 4.13 for the interpolation, with our own scripts for the force constants and sums", "known_error": "In our tests of r²SCAN on insulators without moments, the highest optical frequency at Γ, without any longitudinal shift, was typically 1.3% from the measured one (91 crystals) and the entropy at 298 K 1.2% (62), with nine in ten within about 6 and 4%, but one soft polar mode was 30% too low."}, "notes": ["The force constants are from frozen waves at 6 distinct wavevectors, on a superlattice that is at least 11 Å across. One further wave was calculated apart, and the interpolation doesn't use it.", "The LO–TO splitting is from Born charges and ε∞ found by perturbation theory with r²SCAN.", "The optical frequencies at Γ are without the shift of the longitudinal modes.", "The sums over the modes are given whether or not the crystal survives to each temperature, and leave out anharmonicity and thermal expansion.", "An instability between the calculated wavevectors could be missed, as could a weak one to a uniform strain.", "The Debye temperature is that of a Debye spectrum with the same mean frequency, and can lie far from the usual one, which rests on the sound waves.", "Wavevectors q are in the reciprocal axes of the conventional cell.", "The vibrations are calculated without spin–orbit coupling, which can shift them with such heavy atoms.", "The remaining notes are on the crystal's structure and ground state.", "With spin–orbit coupling a gap in r²SCAN is usually too narrow, so it needn't be nearer the real one than the gap without."], "caution": "Some of these results are doubtful; see the notes after them.", "values": {"has_imaginary_modes": false, "highest_frequency_cm-1": 1291, "optical_frequencies_at_gamma_cm-1": [54, 58, 63, 64, 82, 111, 112, 120, 121, 123, 143, 151, 154, 163, 175, 178, 227, 283, 312, 355, 397, 403, 403, 457, 467, 578, 579, 584, 591, 627, 632, 944, 944, 981, 999, 1097, 1102, 1206, 1210], "highest_longitudinal_frequency_at_gamma_cm-1": 1291, "frequencies_at_zone_boundary_cm-1": {"q = (1, 0, 0)": [23, 31, 49, 64, 67, 76, 86, 87, 93, 93, 116, 124, 124, 137, 151, 163, 165, 175, 177, 225, 288, 311, 378, 390, 404, 406, 457, 465, 577, 583, 588, 596, 627, 633, 938, 955, 991, 998, 1096, 1116, 1220, 1249], "q = (0, 0, 1/2)": [26, 42, 50, 61, 71, 83, 86, 97, 106, 109, 113, 121, 121, 148, 154, 155, 177, 190, 216, 227, 305, 315, 365, 392, 402, 408, 448, 468, 578, 584, 584, 590, 623, 639, 942, 946, 992, 994, 1109, 1164, 1210, 1249], "q = (1/2, 1/2, 1/2)": [42, 52, 55, 62, 90, 97, 97, 104, 105, 117, 119, 122, 130, 147, 174, 180, 192, 193, 232, 250, 298, 305, 372, 394, 401, 405, 449, 460, 580, 583, 586, 595, 625, 630, 969, 974, 994, 1011, 1110, 1135, 1218, 1222], "q = (1, 0, 1/2)": [44, 59, 61, 71, 71, 76, 90, 98, 104, 105, 110, 121, 122, 162, 163, 164, 166, 188, 191, 226, 289, 305, 373, 396, 400, 403, 454, 457, 581, 582, 584, 595, 628, 629, 941, 952, 984, 999, 1100, 1143, 1222, 1239], "q = (1/2, 1/2, 0)": [46, 53, 53, 57, 77, 86, 94, 98, 104, 113, 120, 129, 139, 154, 157, 162, 162, 192, 233, 249, 290, 312, 380, 398, 402, 405, 458, 465, 578, 583, 590, 592, 627, 633, 972, 977, 1008, 1015, 1091, 1097, 1214, 1246]}, "dispersion_cm-1": {"(ζ, 0, 0)": {"ζ = 0": [0, 0, 0, 54, 58, 63, 64, 82, 111, 119, 121, 123, 143, 151, 154, 163, 173, 178, 186, 227, 291, 312, 397, 403, 403, 426, 457, 469, 579, 584, 585, 591, 627, 632, 944, 944, 984, 999, 1097, 1102, 1210, 1289], "ζ = 1/2*": [19, 44, 51, 64, 67, 69, 75, 90, 96, 111, 112, 116, 128, 154, 155, 159, 164, 171, 176, 228, 290, 311, 392, 401, 405, 405, 457, 468, 579, 581, 585, 596, 624, 635, 941, 949, 987, 998, 1097, 1108, 1216, 1271], "ζ = 1": [23, 31, 49, 64, 67, 76, 86, 87, 93, 93, 116, 124, 124, 137, 151, 163, 165, 175, 177, 225, 288, 311, 378, 390, 404, 406, 457, 465, 577, 583, 588, 596, 627, 633, 938, 955, 991, 998, 1096, 1116, 1220, 1249]}, "(0, ζ, 0)": {"ζ = 0": [0, 0, 0, 54, 59, 63, 64, 82, 112, 120, 121, 123, 130, 143, 151, 163, 173, 175, 227, 274, 283, 312, 355, 397, 403, 404, 457, 467, 578, 580, 584, 591, 627, 632, 944, 981, 999, 1080, 1097, 1102, 1206, 1210], "ζ = 1/2*": [30, 35, 46, 67, 74, 81, 88, 101, 111, 115, 126, 128, 140, 141, 152, 161, 174, 197, 229, 260, 288, 314, 371, 393, 403, 406, 460, 461, 579, 584, 585, 596, 630, 634, 972, 976, 991, 1052, 1090, 1106, 1212, 1227], "ζ = 1": [23, 31, 49, 64, 67, 76, 86, 87, 93, 93, 116, 124, 124, 137, 151, 163, 165, 175, 177, 225, 288, 311, 378, 390, 404, 406, 457, 465, 577, 583, 588, 596, 627, 633, 938, 955, 991, 998, 1096, 1116, 1220, 1249]}, "(0, 0, ζ)": {"ζ = 0": [0, 0, 0, 54, 58, 63, 64, 82, 111, 114, 121, 123, 143, 151, 151, 154, 163, 178, 211, 227, 312, 328, 359, 397, 403, 403, 457, 467, 578, 579, 584, 591, 632, 640, 944, 944, 988, 999, 1102, 1171, 1210, 1250], "ζ = 1/4*": [18, 27, 51, 60, 60, 70, 76, 83, 110, 110, 117, 123, 128, 149, 154, 156, 176, 178, 216, 227, 308, 323, 363, 394, 403, 406, 452, 468, 579, 580, 584, 592, 627, 640, 942, 945, 989, 997, 1106, 1168, 1210, 1249], "ζ = 1/2": [26, 42, 50, 61, 71, 83, 86, 97, 106, 109, 113, 121, 121, 148, 154, 155, 177, 190, 216, 227, 305, 315, 365, 392, 402, 408, 448, 468, 578, 584, 584, 590, 623, 639, 942, 946, 992, 994, 1109, 1164, 1210, 1249]}}, "density_of_states": {"bin_width_cm-1": 100, "percent_of_modes": [18, 25, 6, 8, 10, 10, 5, 0, 0, 8, 3, 3, 5]}, "mean_frequency_cm-1": 422, "mean_frequency_by_element_cm-1": {"Bi": 99, "S": 678, "O": 479, "F": 262}, "debye_temperature_of_the_mean_frequency_K": 810, "widest_gap_cm-1": 297, "branch_groups": [{"branches": 20, "range_cm-1": [0, 274], "kinetic_energy_percent": {"O": 50, "Bi": 29, "F": 12}}, {"branches": 2, "range_cm-1": [283, 328], "kinetic_energy_percent": {"F": 90}}, {"branches": 4, "range_cm-1": [355, 424], "kinetic_energy_percent": {"O": 52, "F": 45}}, {"branches": 2, "range_cm-1": [448, 469], "kinetic_energy_percent": {"O": 97}}, {"branches": 4, "range_cm-1": [577, 597], "kinetic_energy_percent": {"O": 75, "S": 25}}, {"branches": 2, "range_cm-1": [622, 641], "kinetic_energy_percent": {"O": 74, "S": 25}}, {"branches": 4, "range_cm-1": [938, 1080], "kinetic_energy_percent": {"O": 74, "S": 26}}, {"branches": 4, "range_cm-1": [1090, 1291], "kinetic_energy_percent": {"O": 59, "S": 40}}], "zero_point_energy_meV_per_atom": 78.5, "vibrational_free_energy_meV_per_atom": {"50 K": 78, "100 K": 75, "200 K": 61, "298 K": 41, "600 K": -56, "1000 K": -237}, "vibrational_entropy_J_per_K_mol_atoms": {"50 K": 3.3, "100 K": 8.5, "200 K": 17.0, "298 K": 23.4, "600 K": 37.4, "1000 K": 49.1}, "isochoric_heat_capacity_J_per_K_mol_atoms": {"50 K": 5.4, "100 K": 9.8, "200 K": 14.7, "298 K": 17.7, "600 K": 22.0, "1000 K": 23.7}, "isochoric_specific_heat_at_298_K_J_per_g_K": 0.381, "mean_on_site_force_constant_N_per_m": {"Bi": 184, "S": 1198, "O": 341, "F": 94}, "rms_displacement_along_one_axis_at_298_K_Å": null, "rms_displacement_along_one_axis_at_0_K_Å": null, "rms_displacement_by_axis_at_298_K_Å": null}, "structure": {"cell": {"a": 9.209, "b": 7.071, "c": 6.586, "beta": 106.52}, "sites": [["Bi", "4i", 0.2072, 0, 0.1424], ["S", "4i", 0.3479, 0, 0.7253], ["O", "4i", 0.2408, 0, 0.5124], ["O", "4i", 0.4957, 0, 0.2784], ["O", "8j", 0.1849, 0.3339, 0.1517], ["F", "4i", 0.0233, 0, 0.8226]], "relaxed_in": "r²SCAN", "starting_structure": "a calculated one from the Alexandria database"}, "ground_state": {"method": "r²SCAN", "program": "dft", "energy_above_hull_meV_per_atom": 12, "magnetic_order": "none"}, "notes_on_the_results": {"notes": ["No mode is imaginary at the wavevectors that were calculated. Between them the interpolation dips to 21i cm⁻¹ in a few modes, which is probably its own error. Calculated directly at q = (1/2, 0, −1/4), where it gave 20i, the lowest mode is 13 cm⁻¹. At its other dips, calculated directly, the lowest mode is 9 cm⁻¹ at q = (1/3, 0, −1/2).", "The zone's boundary is listed only where a wave doubles the cell. The softest mode there has 54% of its kinetic energy on Bi, 31% on O and 13% on S, and moves the atoms mostly along b. O moves furthest.", "The displacements are unsettled and may be far off, and the sums at 50 to 200 K are less sure than the rest, since they rest on the longest waves, which the interpolation makes too soft.", "The dispersion's lines are in the reciprocal axes of the conventional cell, and run from Γ up to the wave that doubles the primitive cell. A point with * is interpolated, which is least sure for the lowest branches, and can make a real mode imaginary. At ζ = 0 the longitudinal modes have their shift for that direction. Here the interpolation may well make the lowest modes too soft.", "The remaining notes are on the crystal's structure and ground state.", "Another structure of this formula, one built by analogy with a form of YSO₄F, in space group Pnma, lies 9 meV per atom below the crystal.", "Without spin–orbit coupling, a wide gap in r²SCAN of an oxide of Bi is typically within about 10% of the measured edge of absorption."]}, "run_times": {"this_property": ["r²SCAN single point, 29 runs (14 atoms): from 11 s (60 k-points) to 20 s (4×4×4 k-mesh) on 4 vCPUs (AMD EPYC), summing to 8.2 min.", "r²SCAN single point, 107 runs: from 9 s (28 atoms, 32 k-points) to 52 s (84 atoms, 10 k-points) on 16 vCPUs (AMD EPYC), summing to 32 min.", "r²SCAN DFPT permittivity and Born charges with their ground state (14 atoms, 48 k-points, further k-points of its own for the field's response): 20 s on 16 vCPUs (AMD EPYC).", "phonopy, phonon spectrum and thermal properties from given force constants (14 atoms): 4 s on 4 vCPUs (AMD EPYC).", "phonopy, phonon density of states from given force constants (14 atoms): 3 s on 4 vCPUs (AMD EPYC).", "phonopy, phonon dispersion from given force constants (14 atoms): 2 s on 4 vCPUs (AMD EPYC).", "Together these used 9.2 vCPU-hours."]}}